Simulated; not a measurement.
{"title": "Co-reactant's ligand exchange, on β-Si₃N₄(0001) with 6.0 NH₂ and 6.0 NH per nm²: first BCl₃ binds at N–H and loses Cl as HCl; and in this step NH₃ replaces the grafted group's Cl with NH₂, releasing HCl", "sort": "co-reactant's ligand exchange", "process": "Steps of this sort occur in a co-reactant's half-cycle of atomic layer deposition. These molecules and this surface are one of many combinations that were calculated for comparison, and need not be a working process.", "equation": "N–BCl₂* + NH₃ → N–BCl(NH₂)* + HCl", "notation": "A star marks what is bound to the surface. The atoms before a grafted atom count the surface's hydrogens that its ligands have taken, and it may be bonded to more.", "surface": "β-Si₃N₄(0001) with 6.0 NH₂ and 6.0 NH per nm², carrying the product of N–H* + BCl₃ → N–BCl₂* + HCl. Its B atom is bonded to one NH of the face's own", "molecules": ["BCl₃, boron trichloride", "NH₃, ammonia", "HCl, hydrogen chloride"], "series": [{"series": "on several surfaces: first BCl₃ binds at X–H and loses Cl as HCl; and in this step NH₃ replaces the grafted group's Cl with NH₂, releasing HCl", "what_changes": "the surface", "here": "β-Si₃N₄(0001) with 6.0 NH₂ and 6.0 NH per nm²"}, {"series": "on β-Si₃N₄(0001) with 6.0 NH₂ and 6.0 NH per nm²: first MCl₃ binds at N–H and loses Cl as HCl; and in this step NH₃ replaces the grafted group's Cl with NH₂, releasing HCl", "what_changes": "the central atom M", "here": "B"}, {"series": "on β-Si₃N₄(0001) with 6.0 NH₂ and 6.0 NH per nm²: first BCl₃ binds at N–H and loses Cl as HCl; and in this step HY replaces the grafted group's Cl with Y, releasing HCl", "what_changes": "the molecule HY", "here": "NH₃"}, {"series": "on β-Si₃N₄(0001) with 6.0 NH₂ and 6.0 NH per nm²: first BCl₃ binds at N–H and loses Cl as HCl; and in this step NH₃ replaces the grafted group's Cl with NH₂, releasing HCl, with or without a helper, whose own adsorption counts in energies from the gas", "what_changes": "the helping molecule", "here": "none"}, {"series": "on β-Si₃N₄(0001) with 6.0 NH₂ and 6.0 NH per nm²: NH₃ replaces one Cl of grafted BCl₃ after another", "what_changes": "the number of ligands already replaced", "here": 0}], "method": {"slab": "The slab was cut from the bulk crystal, with five atomic planes. Its lowest layers are held at the bulk's places, and their cut bonds are capped with H. Its top was annealed with the learned potential PET-MAD-S 1.6, and r²SCAN+rVV10 then chose among several forms. The cell has r²SCAN+rVV10's own lattice constants. The crystal's own narrow channels run straight through the slab, to its held back. For this record DFT relaxed all but the 60 held atoms of the slab's 161 (BSi₄₅N₆₉H₄₄Cl₂), in a periodic cell of 13.16 by 13.16 Å at 120° (1.50 nm²) that is 25 Å high.", "dft": "Plane-wave PAW DFT in our DFT code, with a cutoff of 510 eV (around which the plane waves fade out), the Γ point alone, Gaussian smearing of 0.01 eV and a dipole correction. Each gas is one molecule in a box, at the same cutoff. Structures were converged on r²SCAN+rVV10's own forces, to 0.03 eV/Å unless a doubt says otherwise, by our optimiser, in which a learned potential only chooses the next point. Each energy is then a single point with a search for lower electronic states, magnetic ones included. The values in HSE06-D3(BJ), rev-vdW-DF2, RPBE and ωB97M-V are such single points on r²SCAN+rVV10's structures, and not those methods' own minima or saddles. RPBE has no dispersion term, so can put a state that dispersion binds, as it does a large adsorbed molecule, far too high.", "search": "Paths were searched with the potential PET-MAD (PET-MAD-S 1.6, learned from r²SCAN without spin), with D3(BJ) added. From 8 choices of reacting atoms it relaxed 221 poses with the bonds half made, tried to climb from 32 of them to saddles, and drove the bonds from 20 other starts, and found 27 paths, repeats included. The choices were of these sorts: at the grafted B, with the molecule's hydrogen going straight to the Cl; at the grafted B, with the proton brought to an NH bonded to one B and one Si; at the grafted B, with the proton brought to an NH₂ bonded to one Si; at the grafted B, with the proton brought to an NH bonded to two Si. A second learned potential made 170 further searches for saddles and relaxed 200 poses of the adsorbed gas. The path that is given began as the second potential's proposal. 4 of the lowest paths were then tried in DFT. The record gives one that runs downhill from the gas if there is one, and otherwise the lowest, preferring those without side reactions. Each saddle has a negative curvature in DFT, and was followed down on both sides. A lower path, or another reaction altogether, may exist. Any barrier between the gas and the path's start wasn't searched for in DFT.", "clusters": "A value “on a cluster” is the slab's in ωB97M-V, plus the named method's less ωB97M-V's on H10BCl2N3Si, which is cut from each structure around the reacting atoms, with H on its 4 cut bonds. A gas is its own cluster. Those runs are our DFT code's, all-electron and scalar-relativistic, with the functionals in x2c-TZVPPall with added diffuse functions, and with no counterpoise correction. CCSD(T) is on restricted Hartree–Fock orbitals, with a frozen core and frozen natural orbitals, in x2c-TZVPPall, and MP2 adds the step to x2c-QZVPPall with diffuse functions, without extrapolating. Whatever the cluster leaves out, such as most of a molecule's binding by dispersion, stays the hybrid's. As a test of the cut, the change from r²SCAN+rVV10 to ωB97M-V in the barrier differs by 0.01 eV between cluster and slab, or 2% of that value.", "zero_point_terms": "They are harmonic, from the vibrations of 13 atoms at and around the reacting bonds, with all the others held. Each is for r²SCAN+rVV10's own states, and needn't suit a method whose value is between others.", "warnings": "The optimiser's points go through the program's interface for dynamics, which can warn of a trajectory's energy whenever the search jumps to an unrelated structure. A real change of electronic state at a given structure shows against its single point, and is then listed as a doubt."}, "known_errors": ["This sort of step missed our check against measurements. Against 4 measured apparent activation energies, of silanes with silica's OH and of water with Al–CH₃, with zero-point terms added, r²SCAN+rVV10 was off by 0.27 eV on average (31% of their mean size), and too low in 2. On the same structures the error was 0.26 eV (30%) in HSE06-D3(BJ), 0.28 eV (33%) in rev-vdW-DF2, 0.48 eV (56%) in RPBE. Of 5 differences over 0.3 eV between those cases, r²SCAN+rVV10 had the right sign in 3, and was off by 0.45 eV (55%) on average. One reference was measured in supercritical CO₂, and one is our slope through two measured rates. No barrier of a metal precursor, or on a nitride, was checked. As a rough test of energies, one molecule's ligand exchanges in r²SCAN+rVV10 released this share of a whole cycle's measured heat, which includes the film's condensation: 72% for Al₂O₃.", "In 97 random steps of this kind, searched with one potential, a second search with twice the tries found a path more than 0.1 eV lower, or one with no barrier, in 16, where barriers averaged 0.9 eV. Three slower ones hadn't ended, and neither search can find a mechanism that wasn't among its routes.", "On our structures, mostly of non-metals, VASP's single points repeated 133 of r²SCAN+rVV10's barriers to 0.008 eV on average (1% of their mean size), and 159 reaction energies to 0.012 eV (1%). A finer k-mesh moved such values by under 0.01 eV on average (under 1%), and by 0.17 eV at most.", "Energies are electronic ones, extrapolated to no smearing, with no zero-point, thermal or entropy terms and no spin–orbit coupling. They hold for this slab and coverage, and the slab's size wasn't varied for this case."], "reacting_bonds": {"site_and_mechanism": "at the grafted B, with the proton brought to an NH₂ bonded to one Si (as the search began, since a pair that it drew together doesn't meet on the path)", "bonds_to_form": ["B159–N162"], "bonds_to_break": ["N162–H163", "B159–Cl160"], "pairs_that_the_search_drew_together": ["H163–Cl160", "H163–N142"]}, "outcome": "Two saddles were found on the path. The path's largest rise is from the path's end to the products apart.", "values": [{"quantity": "barrier", "definition": "The energy of saddle 1 less that of the path's start. It's the path's largest rise from a minimum to a later saddle. In CCSD(T) on a cluster and ωB97M-V, another of the path's saddles or minima gives a larger value, which is the one given.", "eV": {"r²SCAN+rVV10": 0.36, "CCSD(T) on a cluster": 0.48, "HSE06-D3(BJ)": 0.39, "rev-vdW-DF2": 0.33, "RPBE": 0.34, "ωB97M-V": 0.43}, "agreement": "The slab's 4 methods with dispersion span 0.10 eV, or 28% of r²SCAN+rVV10's value.", "zero_point_term_to_add_eV": {"r²SCAN+rVV10": -0.04}}, {"quantity": "saddle's energy from the gas", "definition": "The energy of saddle 1 less that of the reactants apart. It's negative where the saddle lies below the gas's level. In CCSD(T) on a cluster and ωB97M-V, another of the path's saddles or minima gives a larger value, which is the one given.", "eV": {"r²SCAN+rVV10": -0.56, "CCSD(T) on a cluster": -0.4, "HSE06-D3(BJ)": -0.51, "rev-vdW-DF2": -0.48, "RPBE": 0.04, "ωB97M-V": -0.47}, "agreement": "The slab's 4 methods with dispersion agree on the sign, and span 0.09 eV, or 16% of r²SCAN+rVV10's value. RPBE, without dispersion, has the opposite sign to r²SCAN+rVV10.", "zero_point_term_to_add_eV": {"r²SCAN+rVV10": 0.14}}, {"quantity": "reverse barrier", "definition": "The energy of saddle 1 less that of the path's end. It's the largest such rise on the way back from the path's end. In CCSD(T) on a cluster and ωB97M-V, another of the path's saddles or minima gives a larger value, which is the one given.", "eV": {"r²SCAN+rVV10": 0.68, "CCSD(T) on a cluster": 0.68, "HSE06-D3(BJ)": 0.73, "rev-vdW-DF2": 0.66, "RPBE": 0.61, "ωB97M-V": 0.69}, "agreement": "The slab's 4 methods with dispersion span 0.07 eV, or 10% of r²SCAN+rVV10's value.", "zero_point_term_to_add_eV": {"r²SCAN+rVV10": -0.01}}, {"quantity": "largest rise", "definition": "Each method's own largest rise from one state to a later one, between the reactants and the products, among the states that it calculated. In r²SCAN+rVV10 it's from the path's end to the products apart.", "eV": {"CCSD(T) on a cluster": 0.99, "HSE06-D3(BJ)": 1.22, "rev-vdW-DF2": 1.09, "RPBE": 0.54, "ωB97M-V": 1.06}, "zero_point_term_to_add_eV": {"r²SCAN+rVV10": -0.18}}, {"quantity": "adsorption energy", "definition": "The energy of the path's start less that of the reactants apart. It's negative where the gas binds. In that state B159–N162 formed already, though none of the step's bonds has parted. Only places near the reacting sites were searched.", "eV": {"r²SCAN+rVV10": -0.92, "CCSD(T) on a cluster": -0.88, "HSE06-D3(BJ)": -0.91, "rev-vdW-DF2": -0.81, "RPBE": -0.3, "ωB97M-V": -0.89}, "agreement": "The slab's 4 methods with dispersion agree on the sign, and span 0.11 eV, or 12% of r²SCAN+rVV10's value. RPBE, without dispersion, has the same sign as r²SCAN+rVV10.", "zero_point_term_to_add_eV": {"r²SCAN+rVV10": 0.18}}, {"quantity": "reaction energy", "definition": "The energy of the products apart less that of the reactants apart. It's negative where the step releases energy. The surface after was relaxed from this path's end, and may not be in its lowest form.", "eV": {"r²SCAN+rVV10": -0.06, "CCSD(T) on a cluster": -0.09, "HSE06-D3(BJ)": -0.03, "rev-vdW-DF2": -0.04, "RPBE": -0.03, "ωB97M-V": -0.1}, "agreement": "The slab's 4 methods with dispersion agree on the sign, and span 0.07 eV.", "zero_point_term_to_add_eV": {"r²SCAN+rVV10": -0.03}}, {"quantity": "reaction energy before anything leaves", "definition": "The energy of the path's end less that of the reactants apart. At the path's end the acid is a salt, with its proton on N142, 3.2 Å from the halide.", "eV": {"r²SCAN+rVV10": -1.24, "CCSD(T) on a cluster": -1.08, "HSE06-D3(BJ)": -1.24, "rev-vdW-DF2": -1.13, "RPBE": -0.57, "ωB97M-V": -1.15}, "agreement": "The slab's 4 methods with dispersion agree on the sign, and span 0.11 eV, or 9% of r²SCAN+rVV10's value. RPBE, without dispersion, has the same sign as r²SCAN+rVV10.", "zero_point_term_to_add_eV": {"r²SCAN+rVV10": 0.15}}, {"quantity": "desorption energy of what leaves", "definition": "The energy of the products apart less that of the path's end. It includes the surface's relaxation afterwards, and no barrier to it was searched for. At the path's end the acid is a salt, with its proton on N142, 3.2 Å from the halide.", "eV": {"CCSD(T) on a cluster": 0.99, "HSE06-D3(BJ)": 1.22, "rev-vdW-DF2": 1.09, "RPBE": 0.54, "ωB97M-V": 1.06}, "zero_point_term_to_add_eV": {"r²SCAN+rVV10": -0.18}}], "rate_constants": {"about": "log₁₀ of rates in s⁻¹ over one saddle at one site, by harmonic transition-state theory. Each takes its method's energies, and r²SCAN+rVV10's quantum vibrations of the atoms that the zero-point terms cover, with those under 50 cm⁻¹ raised to that. The spread is that of the methods with dispersion. It isn't the whole error, since tunnelling, other paths, anharmonic motion and the other atoms' entropy are left out. None is given where a barrier is too low for the theory, or from a molecule that the method binds by under 3kT. They haven't been checked against measurements, and aren't rates of growth or etching.", "tables": [{"of": "From the gas over saddle 1. It's for a free site and an ideal gas at 1 Torr, and holds while adsorbed molecules mostly desorb again. None is given where they would mostly fill the site. The products lie above this saddle, so the whole step can be far slower.", "rates": [{"celsius": 200, "log10_per_second": {"r²SCAN+rVV10": null, "CCSD(T) on a cluster": 4.6, "HSE06-D3(BJ)": null, "rev-vdW-DF2": null, "RPBE": -0.4, "ωB97M-V": null}}, {"celsius": 300, "log10_per_second": {"r²SCAN+rVV10": null, "CCSD(T) on a cluster": 4.0, "HSE06-D3(BJ)": 4.8, "rev-vdW-DF2": 4.4, "RPBE": -0.1, "ωB97M-V": 4.6}}, {"celsius": 400, "log10_per_second": {"r²SCAN+rVV10": 4.6, "CCSD(T) on a cluster": 3.6, "HSE06-D3(BJ)": 4.2, "rev-vdW-DF2": 4.0, "RPBE": 0.1, "ωB97M-V": 4.1}, "spread_in_decades": 1.0}]}, {"of": "From the path's start over saddle 1. The molecule can desorb instead, so this doesn't rank gases by how readily they react. The products lie above this saddle, so the whole step can be far slower.", "rates": [{"celsius": 100, "log10_per_second": {"r²SCAN+rVV10": 8.6, "CCSD(T) on a cluster": 7.3, "HSE06-D3(BJ)": 8.1, "rev-vdW-DF2": 8.9, "RPBE": 8.8, "ωB97M-V": 8.0}, "spread_in_decades": 1.6}, {"celsius": 200, "log10_per_second": {"r²SCAN+rVV10": 9.5, "CCSD(T) on a cluster": 8.5, "HSE06-D3(BJ)": 9.2, "rev-vdW-DF2": 9.8, "RPBE": null, "ωB97M-V": 9.1}, "spread_in_decades": 1.3}, {"celsius": 300, "log10_per_second": {"r²SCAN+rVV10": 10.2, "CCSD(T) on a cluster": 9.3, "HSE06-D3(BJ)": 9.8, "rev-vdW-DF2": 10.4, "RPBE": null, "ωB97M-V": 9.8}, "spread_in_decades": 1.1}, {"celsius": 400, "log10_per_second": {"r²SCAN+rVV10": 10.6, "CCSD(T) on a cluster": 9.9, "HSE06-D3(BJ)": 10.3, "rev-vdW-DF2": 10.8, "RPBE": null, "ωB97M-V": 10.3}, "spread_in_decades": 0.9}]}, {"of": "Backwards from the path's end over saddle 1. The molecule can desorb instead, so this doesn't rank gases by how readily they react.", "rates": [{"celsius": 100, "log10_per_second": {"r²SCAN+rVV10": 3.3, "CCSD(T) on a cluster": 3.7, "HSE06-D3(BJ)": 2.6, "rev-vdW-DF2": 3.6, "RPBE": 4.2, "ωB97M-V": 3.6}, "spread_in_decades": 1.1}, {"celsius": 200, "log10_per_second": {"r²SCAN+rVV10": 5.2, "CCSD(T) on a cluster": 5.6, "HSE06-D3(BJ)": 4.7, "rev-vdW-DF2": 5.5, "RPBE": 6.0, "ωB97M-V": 5.5}, "spread_in_decades": 0.9}, {"celsius": 300, "log10_per_second": {"r²SCAN+rVV10": 6.5, "CCSD(T) on a cluster": 6.8, "HSE06-D3(BJ)": 6.1, "rev-vdW-DF2": 6.7, "RPBE": 7.1, "ωB97M-V": 6.7}, "spread_in_decades": 0.7}, {"celsius": 400, "log10_per_second": {"r²SCAN+rVV10": 7.4, "CCSD(T) on a cluster": 7.6, "HSE06-D3(BJ)": 7.0, "rev-vdW-DF2": 7.6, "RPBE": 7.9, "ωB97M-V": 7.6}, "spread_in_decades": 0.6}]}]}, "notes": ["Where two minima follow each other on the path, the saddle between them wasn't located. They can differ in conformation or in bonding.", "A separate search over sites and conformers found no product of this equation alone that lies more than 0.05 eV below this path's."], "states": {"about": "All of these are r²SCAN+rVV10's, unless a key names another method. An atom's number is its place in the cell, and a bonded neighbour is any atom within about 1.3 times the sum of the covalent radii, which at a saddle can be a mere contact. Energies count from the surface before the step, with any arriving gas far away. An imaginary wavenumber is from DFT's curvature along a direction that the optimiser's model gave, so its size is a lower limit. Stiff vibrations are the harmonic ones above 1300 cm⁻¹, of the atoms around the reacting bonds alone. A slab's gap and edges are those of the whole thin slab at its k-points, surface states and underside included, so they aren't the material's own. Where a molecule has no bound empty level, its LUMO is a state of its box. The dipole is the whole cell's, and is positive where its positive end is on top.", "in_order": [{"state": "the surface before the step", "is": "a minimum", "lengths_Å": {"B159–Cl160": 1.78}, "stiff_vibrations_per_cm": [1319, 1448, 1538, 3140, 3530, 3628], "bonded_neighbours_Å": {"N142": "H148 1.01, H146 1.01, Si89 1.72", "B159": "N134 1.38, Cl160 1.78, Cl161 1.78", "Cl160": "B159 1.78"}, "bader_charges_e": {"N142": -1.59, "B159": 2.18, "Cl160": -0.75}, "gap_eV": {"r²SCAN+rVV10": 4.05, "HSE06-D3(BJ)": 4.58}, "band_edges_from_the_vacuum_eV": {"r²SCAN+rVV10": {"highest_filled": -4.92, "lowest_empty": -0.87}, "HSE06-D3(BJ)": {"highest_filled": -5.51, "lowest_empty": -0.94}}, "dipole_e_Å": 0.21}, {"state": "the arriving gas", "is": "a molecule of NH₃", "lengths_Å": {"N162–H163": 1.01}, "stiff_vibrations_per_cm": [1669, 1671, 3472, 3592, 3593], "bonded_neighbours_Å": {"N162": "H164 1.01, H163 1.01, H165 1.01", "H163": "N162 1.01"}, "bader_charges_e": {"N162": -1.05, "H163": 0.35}, "homo_lumo_gap_eV": {"r²SCAN+rVV10": 6.23, "HSE06-D3(BJ)": 6.76}}, {"state": "the path's start", "is": "a minimum", "energy_eV": -0.92, "lengths_Å": {"B159–N162": 1.58, "N162–H163": 1.04, "B159–Cl160": 1.95, "H163–Cl160": 3.74, "H163–N142": 1.93}, "bonded_neighbours_Å": {"N142": "H146 1.01, H148 1.02, Si89 1.74", "B159": "N134 1.46, N162 1.58, Cl161 1.88, Cl160 1.95", "Cl160": "B159 1.95", "N162": "H165 1.02, H164 1.03, H163 1.04, B159 1.58", "H163": "N162 1.04"}, "bader_charges_e": {"N142": -1.54, "B159": 2.19, "Cl160": -0.74, "N162": -1.34, "H163": 0.48, "sum over the atoms from the gas": 0.01}, "gap_eV": {"r²SCAN+rVV10": 4.05, "HSE06-D3(BJ)": 4.62}, "dipole_e_Å": 0.01}, {"state": "saddle 1", "is": "a saddle", "energy_eV": -0.56, "lengths_Å": {"B159–N162": 1.54, "N162–H163": 1.06, "B159–Cl160": 2.79, "H163–Cl160": 3.81, "H163–N142": 1.83}, "angles_deg": {"H163–N162–B159": 117, "Cl160–B159–N162": 79}, "imaginary_wavenumber_per_cm": 94, "bonded_neighbours_Å": {"N142": "H146 1.01, H148 1.02, Si89 1.75", "B159": "N134 1.38, N162 1.54, Cl161 1.78", "Cl160": "none", "N162": "H165 1.02, H164 1.04, H163 1.06, B159 1.54", "H163": "N162 1.06"}, "bader_charges_e": {"N142": -1.54, "B159": 2.24, "Cl160": -0.78, "N162": -1.43, "H163": 0.5}, "gap_eV": {"r²SCAN+rVV10": 4.07, "HSE06-D3(BJ)": 4.63}, "dipole_e_Å": 0.02}, {"state": "intermediate 1", "is": "a minimum", "energy_eV": -0.61, "lengths_Å": {"B159–N162": 1.51, "N162–H163": 1.04, "B159–Cl160": 3.26, "H163–Cl160": 3.55, "H163–N142": 2.09}}, {"state": "intermediate 2", "is": "a minimum", "energy_eV": -0.62, "lengths_Å": {"B159–N162": 1.51, "N162–H163": 1.1, "B159–Cl160": 4.36, "H163–Cl160": 3.01, "H163–N142": 1.64}}, {"state": "saddle 2", "is": "a saddle", "energy_eV": -0.62, "lengths_Å": {"B159–N162": 1.5, "N162–H163": 1.14, "B159–Cl160": 4.46, "H163–Cl160": 3.02, "H163–N142": 1.55}, "angles_deg": {"H163–N162–B159": 117, "Cl160–B159–N162": 20}, "imaginary_wavenumber_per_cm": 28, "bonded_neighbours_Å": {"N142": "H148 1.02, H146 1.03, Si89 1.74", "B159": "N134 1.38, N162 1.50, Cl161 1.78", "Cl160": "none", "N162": "H165 1.02, H164 1.04, H163 1.14, B159 1.50", "H163": "N162 1.14"}, "bader_charges_e": {"N142": -1.58, "B159": 2.24, "Cl160": -0.81, "N162": -1.48, "H163": 0.51}, "gap_eV": {"r²SCAN+rVV10": 4.02, "HSE06-D3(BJ)": 4.7}, "dipole_e_Å": -0.06}, {"state": "the path's end", "is": "a minimum", "energy_eV": -1.24, "lengths_Å": {"B159–N162": 1.41, "N162–H163": 2.39, "B159–Cl160": 4.7, "H163–Cl160": 3.2, "H163–N142": 1.02}, "bonded_neighbours_Å": {"N142": "H163 1.02, H148 1.04, H146 1.07, Si89 1.82", "B159": "N162 1.41, N134 1.41, Cl161 1.81", "Cl160": "none", "N162": "H165 1.01, H164 1.01, B159 1.41", "H163": "N142 1.02"}, "bader_charges_e": {"N142": -1.47, "B159": 2.26, "Cl160": -0.79, "N162": -1.59, "H163": 0.43}, "gap_eV": {"r²SCAN+rVV10": 4.38, "HSE06-D3(BJ)": 4.97}, "dipole_e_Å": -0.34}, {"state": "the surface after the step", "is": "a minimum", "lengths_Å": {"B159–N162": 1.4}, "bonded_neighbours_Å": {"N142": "H146 1.01, H148 1.01, Si89 1.73", "B159": "N162 1.40, N134 1.41, Cl161 1.82", "N162": "H165 1.00, H164 1.02, B159 1.40"}, "bader_charges_e": {"N142": -1.56, "B159": 2.26, "N162": -1.61}, "gap_eV": {"r²SCAN+rVV10": 3.98, "HSE06-D3(BJ)": 4.52}, "band_edges_from_the_vacuum_eV": {"r²SCAN+rVV10": {"highest_filled": -4.83, "lowest_empty": -0.85}, "HSE06-D3(BJ)": {"highest_filled": -5.43, "lowest_empty": -0.91}}, "dipole_e_Å": 0.28}, {"state": "the leaving gas", "is": "a molecule of HCl", "lengths_Å": {"H163–Cl160": 1.28}, "stiff_vibrations_per_cm": [2973], "bonded_neighbours_Å": {"Cl160": "H163 1.28", "H163": "Cl160 1.28"}, "bader_charges_e": {"Cl160": -0.29, "H163": 0.29}, "homo_lumo_gap_eV": {"r²SCAN+rVV10": 7.77, "HSE06-D3(BJ)": 8.29}}]}, "structures": {"about": "Positions in Å of the reacting groups and the atoms that hold them, with the vacuum along +z. The slab is periodic in its plane, so two bonded atoms may be printed a cell apart. The minima and saddles are r²SCAN+rVV10's.", "the path's start": "Si89 10.47 0.22 13.00; N134 8.63 -2.39 14.45; N142 10.99 0.90 14.51; H146 10.61 1.82 14.74; H148 12.00 0.99 14.55; B159 8.59 -1.96 15.84; Cl160 6.82 -2.10 16.65; Cl161 9.78 -2.93 16.92; N162 8.94 -0.43 16.08; H163 9.84 -0.14 15.66; H164 8.23 0.21 15.69; H165 8.98 -0.28 17.09", "saddle 1": "Si89 10.45 0.23 13.00; N134 8.60 -2.46 14.41; N142 10.96 0.90 14.53; H146 10.54 1.79 14.76; H148 11.96 1.03 14.58; B159 8.82 -2.12 15.74; Cl160 6.32 -1.10 16.43; Cl161 9.11 -3.36 16.98; N162 9.20 -0.69 16.17; H163 9.92 -0.19 15.58; H164 8.30 -0.18 16.15; H165 9.51 -0.69 17.14", "saddle 2": "Si89 10.47 0.22 12.99; N134 8.56 -2.43 14.46; N142 11.04 0.82 14.53; H146 10.54 1.60 14.98; H148 12.04 1.00 14.55; B159 9.11 -2.11 15.68; Cl160 8.97 2.29 16.43; Cl161 9.44 -3.38 16.88; N162 9.56 -0.73 16.10; H163 10.34 -0.22 15.45; H164 8.87 0.05 16.09; H165 9.92 -0.73 17.05", "the path's end": "Si89 10.43 0.19 12.95; N134 8.54 -2.49 14.43; N142 11.14 0.95 14.44; H146 10.52 1.65 14.97; H148 12.04 1.39 14.18; B159 9.13 -2.22 15.69; Cl160 9.28 2.45 16.22; Cl161 9.56 -3.65 16.71; N162 9.49 -0.96 16.21; H163 11.27 0.21 15.13; H164 9.09 -0.09 15.88; H165 9.78 -0.89 17.17"}, "run_times": ["search for the lowest product with the learned potential PET-MAD and D3(BJ), 2 runs (163 to 165 atoms): 447 to 701 s each on 16 vCPUs (Intel Xeon).", "first guesses at the step's saddles with the learned potential PET-MAD and D3(BJ), 2 runs (163 to 165 atoms): 486 to 1,054 s each on 16 vCPUs (AMD EPYC, Intel Xeon).", "relaxations with a learned potential, and not DFT, 3 runs (161 to 165 atoms): 38 to 48 s each on one shared H100.", "checks of the proposed structures with the learned potential PET-MAD and D3(BJ), 3 runs (163 to 165 atoms): 43 to 380 s each on 8 vCPUs (AMD EPYC, Intel Xeon).", "r²SCAN+rVV10 relaxation in our DFT code, with the learned potential PET-MAD choosing the steps, 13 runs (159 to 165 atoms): 32 to 97 s each on 16 vCPUs (AMD EPYC).", "r²SCAN+rVV10 single point in our DFT code, with a search for lower electronic states, 19 runs (159 to 165 atoms): 38 to 120 s each on 16 vCPUs (AMD EPYC).", "r²SCAN+rVV10 relaxation of a molecule in our DFT code, with the learned potential PET-MAD choosing the steps, 3 runs (2 to 4 atoms): 14 to 15 s each on 8 vCPUs (AMD EPYC).", "r²SCAN+rVV10 single point of a molecule in our DFT code, with a search for lower electronic states, 3 runs (2 to 4 atoms): 14 to 21 s each on 8 vCPUs (AMD EPYC).", "search for the step's paths with the learned potential PET-MAD and D3(BJ) (165 atoms): 6,849 s on 16 vCPUs (Intel Xeon).", "searches for saddles and their ends with a learned potential, and not DFT, 3 runs (165 atoms): 28 to 385 s each on one shared H100.", "turning groups about their bonds, with no energies: 3 s on 4 vCPUs (Intel Xeon).", "r²SCAN+rVV10 search for saddles and their ends in our DFT code, with the learned potential PET-MAD choosing the steps (165 atoms): 1,267 s on 16 vCPUs (AMD EPYC).", "rev-vdW-DF2 single point of a molecule in our DFT code, with a search for lower electronic states, 2 runs (2 to 4 atoms): 11 to 18 s each on 8 vCPUs (AMD EPYC).", "RPBE single point of a molecule in our DFT code, with a search for lower electronic states, 2 runs (2 to 4 atoms): 7 to 9 s each on 8 vCPUs (AMD EPYC).", "HSE06-D3(BJ) single point of a molecule in our DFT code, with a search for lower electronic states, 2 runs (2 to 4 atoms): 15 s each on 8 vCPUs (AMD EPYC).", "ωB97M-V single point of a molecule in our DFT code, with a search for lower electronic states, 2 runs (2 to 4 atoms): 38 to 39 s each on 8 vCPUs (AMD EPYC).", "rev-vdW-DF2 single point in our DFT code, with a search for lower electronic states (161 atoms): 50 s on 16 vCPUs (AMD EPYC).", "RPBE single point in our DFT code, with a search for lower electronic states (161 atoms): 36 s on 16 vCPUs (AMD EPYC).", "HSE06-D3(BJ) single point in our DFT code, with a search for lower electronic states (161 atoms): 19 s on one H200.", "ωB97M-V single point in our DFT code, with a search for lower electronic states (161 atoms): 31 s on one H200.", "rev-vdW-DF2 single points on 5 structures in our DFT code, with a search for lower electronic states (165 atoms): 257 s on 16 vCPUs (AMD EPYC).", "RPBE single points on 5 structures in our DFT code, with a search for lower electronic states (165 atoms): 174 s on 16 vCPUs (AMD EPYC).", "HSE06-D3(BJ) single points on 5 structures in our DFT code, with a search for lower electronic states (165 atoms): 60 s on one H200.", "ωB97M-V single points on 5 structures in our DFT code, with a search for lower electronic states (165 atoms): 153 s on one H200.", "r²SCAN+rVV10 force constants by finite differences in our DFT code, 6 runs (161 to 165 atoms): 552 to 716 s each on 16 vCPUs (AMD EPYC).", "r²SCAN+rVV10 force constants by finite differences in our DFT code, 2 runs (2 to 4 atoms): 33 to 47 s each on 8 vCPUs (AMD EPYC).", "single points of a molecule or a capped cluster in HSE06-D3(BJ), ωB97M-V, r²SCAN+rVV10, in a triple-zeta basis, in our DFT code, 8 runs (2 to 17 atoms): 4 to 14 s each on 8 vCPUs (AMD EPYC, Intel Xeon).", "CCSD(T) of a molecule or a capped cluster in a triple-zeta basis, with MP2 in a quadruple-zeta one, in our DFT code, 6 runs (13 to 17 atoms): 27 to 70 s each on 16 vCPUs (AMD EPYC, Intel Xeon).", "CCSD(T) of a molecule or a capped cluster in a triple-zeta basis, with MP2 in a quadruple-zeta one, in our DFT code, 2 runs (2 to 4 atoms): 4 to 5 s each on 8 vCPUs (AMD EPYC)."]}